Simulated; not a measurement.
{"formula": "SmB6O8[B(OH)3](OH)5", "space_group": "P-1", "property": "Bader charges", "method": {"name": "r²SCAN+rVV10, with Bader's analysis of the density", "program": "our DFT code", "known_error": "In our tests on ten compounds of lanthanides with 4f in the core, our DFT code's charge on the lanthanide was 0.03 to 0.08 e higher than VASP's, and no other element's differed by more."}, "notes": ["Sites are numbered by element in the order of the structure's list, and are given only where an element's atoms differ by 0.05 e or more.", "A Bader charge is not an oxidation state: in a salt it's usually smaller, and in an alloy it also counts how the atoms share the space.", "Our own script averages the atoms' charges, and gives any maximum of the density on a bond between two like atoms of a non-metal or metalloid to those atoms.", "The remaining notes are on the crystal's structure and ground state.", "Sm is calculated as trivalent, with its 4f electrons held in the core, so their moment and levels are left out. Its PAW file is pslibrary's, regenerated with an added f projector that was set by agreement with VASP.", "Sm's empty 4f level may really lie below the conduction band, and narrow the gap.", "The gap in r²SCAN+rVV10 is usually too narrow, unless a real 4f level lies inside it."], "values": {"mean_charges_e": {"Sm": 2.33, "H": 0.65, "B": 2.44, "O": -1.54}, "charges_of_unlike_sites_e": {"H1": 0.64, "H2": 0.66, "H3": 0.63, "H4": 0.68, "H5": 0.66, "H6": 0.66, "H7": 0.66, "H8": 0.61, "O1": -1.62, "O2": -1.45, "O3": -1.43, "O4": -1.61, "O5": -1.6, "O6": -1.47, "O7": -1.46, "O8": -1.52, "O9": -1.61, "O10": -1.62, "O11": -1.62, "O12": -1.47, "O13": -1.62, "O14": -1.61, "O15": -1.41, "O16": -1.46}, "mean_basin_volumes_Å3": {"Sm": 14.7, "H": 1.7, "B": 1.3, "O": 15.2}}, "structure": {"cell": {"a": 6.792, "b": 7.124, "c": 12.279, "alpha": 92.61, "beta": 99.63, "gamma": 102.22}, "sites": [["Sm", "2i", 0.2106, 0.2401, 0.4544], ["H", "2i", 0.0427, 0.1639, 0.1348], ["H", "2i", 0.0348, 0.6084, 0.0842], ["H", "2i", 0.1296, 0.5661, 0.6446], ["H", "2i", 0.2025, 0.7405, 0.2244], ["H", "2i", 0.2741, 0.5105, 0.8746], ["H", "2i", 0.3938, 0.2355, 0.0875], ["H", "2i", 0.4501, 0.1727, 0.9099], ["H", "2i", 0.4845, 0.9735, 0.6366], ["B", "2i", 0.066, 0.8295, 0.3625], ["B", "2i", 0.1212, 0.0071, 0.7801], ["B", "2i", 0.2655, 0.756, 0.5447], ["B", "2i", 0.2808, 0.6667, 0.0144], ["B", "2i", 0.3231, 0.2941, 0.7073], ["B", "2i", 0.3432, 0.6241, 0.368], ["B", "2i", 0.4091, 0.4014, 0.225], ["O", "2i", 0.0442, 1.0005, 0.3055], ["O", "2i", 0.1005, 0.8993, 0.8667], ["O", "2i", 0.1217, 0.6923, 0.6191], ["O", "2i", 0.1262, 0.3042, 0.6392], ["O", "2i", 0.1659, 0.8932, 0.4771], ["O", "2i", 0.1751, 0.6936, 0.098], ["O", "2i", 0.1878, 0.5277, 0.9301], ["O", "2i", 0.2058, 0.7387, 0.3068], ["O", "2i", 0.286, 0.5915, 0.4743], ["O", "2i", 0.3018, 0.1338, 0.7782], ["O", "2i", 0.302, 0.4333, 0.308], ["O", "2i", 0.3209, 0.2498, 0.1495], ["O", "2i", 0.4107, 0.4735, 0.7796], ["O", "2i", 0.4494, 0.2702, 0.6243], ["O", "2i", 0.4751, 0.8479, 0.5999], ["O", "2i", 0.4764, 0.7654, 0.0172]], "relaxed_in": "r²SCAN+rVV10", "starting_structure": "a measured one from the Crystallography Open Database"}, "ground_state": {"method": "r²SCAN+rVV10", "program": "our DFT code", "energy_above_hull_meV_per_atom": 0, "magnetic_order_without_4f_moments": "none"}, "run_times": {"this_property": ["Our DFT code, r²SCAN+rVV10 single point with Bader charges (64 atoms, 80 k-points): 72 s on 16 vCPUs (AMD EPYC)."]}}